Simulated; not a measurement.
{"fragment": "Al(CH3CH(CH2)CH3)(acac)", "formula": "AlC9H16O2", "abbreviations": {"CH3CH(CH2)CH3": "isobutyl, C4H9", "acac": "acetylacetonate, C5H7O2"}, "face": "θ-CuAl₂(001)", "about": "Part of a network of reactions for the thermal atomic layer deposition of CuAl2 on itself. The slab was cut from the crystal at rev-vdW-DF2's lattice (a = 6.044, c = 4.870 Å), and is 7.1 Å thick, with its lowest 55% of atoms held and Al outermost. In rev-vdW-DF2 it had the lowest surface energy of 29 endings of 9 low-index faces that aren't polar, each in its smallest cell, at chemical potentials midway between those of the film's equilibria with its two neighbouring solids. In rev-vdW-DF2's tests of this slab with Cl, CO and an adatom, a finer k-mesh than the energies' moved an energy of adsorption by up to 0.07 eV (5.8%), a wider cell (where the site was the same) by 0.02 eV (1.8%), and more held layers by 0.10 eV (8.0%), where the percentages are of those energies' mean size. The film is taken to be this form of the crystal, though it may grow in another, or be amorphous.", "method": "Plane-wave PAW DFT. rev-vdW-DF2 made the structures and vibrations, from starts that learned potentials proposed, and r²SCAN+rVV10, optB88-vdW and RPBE are single points on those structures. optB88-vdW is close kin to rev-vdW-DF2, so their agreement shows little, and RPBE has no dispersion, so it binds large fragments too weakly. A star marks what is adsorbed. Each fragment is alone in its cell on a clean face, where a film that grows is crowded and rough. Energies are electronic, with no zero-point energy unless they say so. The slab is Al80Cu30, with its lowest 60 atoms held, in a cell of 1.83 nm² by 27.5 Å, with a dipole correction. Its k-mesh is 2×2 shifted for structures and 3×3 for energies, which are extrapolated from a Gaussian smearing of 0.2 eV. Each energy had a search for lower electronic states. rev-vdW-DF2's also tested for a magnet, and the other methods have spin only where it found one. Free molecules and solids were relaxed in rev-vdW-DF2 too, in cells and meshes of their own, and each method has one cutoff for them and the slab. Atoms count as bonded within 1.22 times the sum of their covalent radii plus 0.1 Å, and hollows of different stacking aren't told apart. Wavenumbers are with the slab held still, so by the reduced mass the stretch of a bond to one of its atoms is too low, by up to about half where that atom is much the lighter.", "search": "The learned potential PET-MAD relaxed 112 starts, which were made by docking it at random sites. It then tried 96 changes to the lowest. Another learned potential relaxed 144 more starts. DFT relaxed 4 of the proposed structures.", "known_errors": ["Against 9 binding energies of H, O and small molecules on Ru, Rh and Ir, derived from measurements, the mean absolute error was 0.33 eV (29% of the mean size) in rev-vdW-DF2, 0.49 (43%) in r²SCAN+rVV10, 0.33 (29%) in optB88-vdW and 0.29 (25%) in RPBE. In rev-vdW-DF2, all of them were too strong. RPBE's error is mostly that of NH₃ and two alkanes, which it binds too weakly or not at all. In rev-vdW-DF2, 7 differences between them of over 0.2 eV (0.61 on average) were 25% off, and 100% had the right sign. So rev-vdW-DF2 missed our pass mark (0.2 eV and 25%, with differences under 50% off and 85% right in sign). Trends between faces are barely tested. No measured case had a halogen, a precursor or a large ligand, or was on Mo or a compound.", "In all 26 whole reactions that were checked against tabulated enthalpies (of metal halides, carbonyls and RuO₄), all four methods put the way from the gaseous precursor to the film too far uphill, by a mean 1.6 to 1.9 eV a molecule (47% to 57% of the mean size). Their spread doesn't show this error, and how it's shared among the steps is unknown.", "A random 75 early fragments were searched again, about three times as hard and from another seed. In rev-vdW-DF2 that found a state over 0.1 eV lower (3% of a mean formation energy) in 6 of them, by at most 0.8 eV. The larger ones among them had had about 50 to 65 starts on PET-MAD, where later ones have 112."], "first_starts_that_became_something_else_on_PET-MAD": {"Al(acac)* + CH3CH(CH2)CH3*": 3, "Al(cyclo[C(CH3)(O)C(CH3)(O)CH])(CH3CH(CH2)CH3)*": 2}, "formation_energy_eV": {"reaction": "Al(solid) + 9 CH4(g) + 2 H2O(g) → Al(CH3CH(CH2)CH3)(acac)* + 12 H2(g)", "rev-vdW-DF2": 4.19, "r²SCAN+rVV10": 5.03, "optB88-vdW": 3.66, "RPBE": 7.37, "range": "3.71 eV, 73% of their mean size (1.37 eV without RPBE)", "signs": "agree"}, "in_rev-vdW-DF2": {"bonded": "Al to 3 Al; C to 1 Al; O to 1 Al (×2)", "bonds_to_the_slab_Å": {"Al1–Al(s)": [2.67, 2.85, 3.02], "C19–Al(s)": [2.17], "O20–Al(s)": [1.87], "O28–Al(s)": [1.91]}, "own_bonds_Å": {"Al1–C2": 1.97, "C2–C5": 1.54, "C5–C7": 1.53, "C5–C11": 1.53, "C15–C19": 1.52, "Al1–O20": 1.84, "C19–O20": 1.5, "C19–C21": 1.48, "C21–C23": 1.35, "C23–C24": 1.49, "Al1–O28": 1.86, "C23–O28": 1.41}, "bader_charge_e": "not given, as its basins were doubtful", "work_function_eV": {"clean": 4.06, "with_it": 3.75}, "largest_move_of_a_slab_atom_Å": 0.62, "poses_and_their_eV_above_it_on_the_structures_mesh": [["Al to 3 Al; C to 1 Al; O to 1 Al (×2)", 0.0], ["Al to 3 Al and 1 Cu; C to 1 Al; O to 1 Al (×2)", 0.2]], "structure_Å": "Al1 0.00 0.00 2.23; C2 -0.78 0.70 3.89; H3 -1.75 0.19 4.05; H4 -0.15 0.41 4.76; C5 -0.98 2.23 3.88; H6 -1.56 2.49 2.98; C7 0.37 2.96 3.80; H8 0.99 2.72 4.68; H9 0.23 4.05 3.76; H10 0.94 2.66 2.90; C11 -1.77 2.71 5.10; H12 -1.23 2.47 6.03; H13 -2.76 2.22 5.15; H14 -1.94 3.80 5.07; C15 0.12 -3.78 3.24; H16 -0.19 -3.23 4.14; H17 0.79 -4.60 3.54; H18 -0.78 -4.23 2.78; C19 0.82 -2.87 2.24; O20 -0.16 -1.80 1.87; C21 2.05 -2.29 2.82; H22 2.65 -3.00 3.39; C23 2.54 -1.02 2.77; C24 3.74 -0.53 3.51; H25 4.43 -0.01 2.82; H26 4.27 -1.35 4.00; H27 3.43 0.21 4.28; O28 1.86 0.00 2.09; Al(s) -0.74 1.16 -0.05; Al(s) 1.99 0.27 0.20; Al(s) -0.65 -2.02 0.08; Al(s) 1.45 -3.92 0.44"}, "run_times": ["a search for a fragment's poses with the learned potential PET-MAD (138 atoms): 1,215 s on 16 vCPUs (AMD EPYC).", "relaxations with a learned potential, and not DFT (138 atoms): 35 s on one shared H100.", "rev-vdW-DF2 relaxation of a slab, 5 runs (110 to 138 atoms): 31 to 648 s each on 16 vCPUs (AMD EPYC, Intel Xeon).", "rev-vdW-DF2 single point on a slab, with a search for lower electronic states, 3 runs (110 to 138 atoms): 26 to 732 s each on 16 vCPUs (AMD EPYC, Intel Xeon).", "r²SCAN+rVV10 single point on a slab, with a search for lower electronic states, 2 runs (110 to 138 atoms): 165 to 366 s each on 16 vCPUs (AMD EPYC, Intel Xeon).", "optB88-vdW single point on a slab, with a search for lower electronic states, 2 runs (110 to 138 atoms): 61 to 77 s each on 16 vCPUs (AMD EPYC).", "RPBE single point on a slab, with a search for lower electronic states, 2 runs (110 to 138 atoms): 47 to 306 s each on 16 vCPUs (AMD EPYC, Intel Xeon).", "rev-vdW-DF2 force constants of an adsorbate by finite differences in the DFT code, 5 runs (138 atoms): 787 to 3,495 s each on 16 vCPUs (AMD EPYC, Intel Xeon)."]}